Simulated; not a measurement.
{"step": "Ni(Cp)* → Ni* + (Cp)*", "abbreviations": {"Cp": "cyclopentadienyl, C5H5"}, "face": "NiAl(110)", "about": "Part of a network of reactions for the thermal atomic layer deposition of NiAl on itself. The slab was cut from the crystal at rev-vdW-DF2's lattice (a = 2.881 Å), and is 6.2 Å thick, with its lowest 50% of atoms held and Al and Ni outermost. In rev-vdW-DF2 it had the lowest surface energy of 8 endings of 5 low-index faces that aren't polar, each in its smallest cell, at chemical potentials midway between those of the film's equilibria with its two neighbouring solids. In rev-vdW-DF2's tests of this slab with Cl, CO and an adatom, a finer k-mesh than the energies' moved an energy of adsorption by up to 0.02 eV (1.2%), a wider cell (where the site was the same) by 0.01 eV (1.1%), and more held layers by 0.04 eV (2.9%), where the percentages are of those energies' mean size.", "method": "Plane-wave PAW DFT in our DFT code. rev-vdW-DF2 made the structures and vibrations, from starts that learned potentials proposed, and r²SCAN+rVV10, optB88-vdW and RPBE are single points on those structures. optB88-vdW is close kin to rev-vdW-DF2, so their agreement shows little, and RPBE has no dispersion, so it binds large fragments too weakly. A star marks what is adsorbed. Each fragment is alone in its cell on a clean face, where a film that grows is crowded and rough. Energies are electronic, with no zero-point energy unless they say so. The slab is Al32Ni32, with its lowest 32 atoms held, in a cell of 0.94 nm² by 22.5 Å, with a dipole correction. Its k-mesh is 2×2 shifted for structures and 3×3 for energies, which are extrapolated from a Gaussian smearing of 0.2 eV. Each energy had a search for lower electronic states. rev-vdW-DF2's also tested for a magnet, and the other methods have spin only where it found one. Wavenumbers are with the slab held still, so by the reduced mass the stretch of a bond to one of its atoms is too low, by up to about half where that atom is much the lighter. Reactants and products are each at their lowest found, and apart, from runs that aren't among those timed here. Atoms count as bonded within 1.22 times the sum of their covalent radii plus 0.1 Å, and hollows of different stacking aren't told apart.", "search": "The learned potential PET-MAD began 32 scans, and refined the lowest, which it also tried at 24 other places. Another learned potential climbed from 32 copies of the lowest tops. DFT tried 3 of the lowest paths, and a lower one may exist. Moves between sites and conformers are taken to be faster than the step. One calculator jumped between all these structures, which is the likely cause of any warning on its trajectory's energy.", "known_errors": ["Against 15 barriers of small molecules on Ru, Rh, Ir and NiAl, derived from measurements (three are those of functionals that match molecular beams, one of them RPBE), the mean absolute error was 0.41 eV (46% of the mean size) in rev-vdW-DF2, 0.50 (55%) in r²SCAN+rVV10, 0.35 (39%) in optB88-vdW and 0.16 (18%) in RPBE. On average rev-vdW-DF2 put the 7 from the gas 0.56 eV (77%) too low, the 5 splittings on the surface 0.29 eV (31%) too low and the 3 recombinations 0.28 eV (22%) too high. In rev-vdW-DF2, 29 differences between them of over 0.2 eV (0.87 on average) were 58% off, and 86% had the right sign. So rev-vdW-DF2 missed our pass mark (0.2 eV and 25%, with differences under 50% off and 85% right in sign). RPBE met it. Trends between faces are barely tested. No measured case had a halogen, a precursor or a large ligand, or was on Mo or a silicide.", "In all 26 whole reactions that were checked against tabulated enthalpies (of metal halides, carbonyls and RuO₄), all four methods put the way from the gaseous precursor to the film too far uphill, by a mean 1.6 to 1.9 eV a molecule (47% to 57% of the mean size). Their spread doesn't show this error, and how it's shared among the steps is unknown.", "A random 162 steps were searched again on PET-MAD alone, about three times as hard and from another seed. In rev-vdW-DF2 its top was over 0.1 eV lower (about 14% of a typical barrier) in 24, and that much higher in 11. Only 10 of the lower ones were converged saddles that lead to the products, and those were at most 0.5 eV lower.", "As a test of the program alone, VASP made r²SCAN+rVV10 single points on the same structures for 1099 steps of smaller fragments without spin. Its barriers differed from our DFT code's by a mean 0.004 eV (0.6% of their mean size), and by at most 0.03."], "outcome": "The top is a saddle that was converged on DFT's forces, with a negative curvature along its mode. DFT relaxations from its two sides gave the structures before and after it. Those could stop at 0.05 eV/Å, so either may be a shelf and no true minimum.", "top_above_the_reactants_eV": {"rev-vdW-DF2": 1.74, "r²SCAN+rVV10": 1.93, "optB88-vdW": 1.74, "RPBE": 2.07, "range": "0.33 eV, 18% of their mean size (0.19 eV without RPBE)"}, "reaction_energy_eV": {"rev-vdW-DF2": 1.39, "r²SCAN+rVV10": 1.48, "optB88-vdW": 1.47, "RPBE": 1.8, "range": "0.41 eV, 27% of their mean size (0.09 eV without RPBE)", "signs": "agree"}, "rates": {"about": "By transition-state theory, at kT/h over the highest in free energy of the top and the two sides, with no tunnelling, diffusion or count of equivalent paths. Where two fragments meet, a constant is per site, and is to be multiplied by both coverages. The adsorbate's atoms vibrate harmonically on a rigid slab, with imaginary modes and those under 50 cm⁻¹ raised to that, which understates the entropy of what is loosely bound.", "°C": [200, 300, 400], "forward": {"rev-vdW-DF2_zero_point_change_to_the_top_eV": -0.08, "rev-vdW-DF2_prefactor_over_the_top_at_300_°C_per_s": "2.8e+12", "log10_rate_constant_per_s": {"rev-vdW-DF2": [-5.3, -2.1, 0.1], "r²SCAN+rVV10": [-7.4, -3.9, -1.4], "optB88-vdW": [-5.3, -2.2, 0.0], "RPBE": [-8.8, -5.1, -2.4], "range": [3.5, 3.0, 2.5], "range_without_RPBE": [2.1, 1.8, 1.5]}}, "backward": {"rev-vdW-DF2_zero_point_change_to_the_top_eV": -0.01, "rev-vdW-DF2_prefactor_over_the_top_at_300_°C_per_s": "1.3e+13", "log10_rate_constant_per_s": {"rev-vdW-DF2": [9.5, 10.1, 10.6], "r²SCAN+rVV10": [8.4, 9.2, 9.8], "optB88-vdW": [10.3, 10.8, 11.2], "RPBE": [10.3, 10.8, 11.2], "range": [1.9, 1.6, 1.4], "range_without_RPBE": [1.9, 1.6, 1.4]}}}, "in_rev-vdW-DF2": {"apart": {"Ni(Cp)*": "Ni to 2 Al and 2 Ni", "Ni*": "Ni to 2 Al and 2 Ni", "(Cp)*": "C to 1 Ni (×2); C to 1 Al; C to 1 Al and 1 Ni (×2)"}, "along_the_path": {"before": {"eV_against_the_top_on_the_structures_mesh": -1.73, "parting_Ni1–C10_Å": 2.11, "bonded": "Ni to 2 Al and 2 Ni"}, "top": {"eV_against_the_top_on_the_structures_mesh": 0.0, "parting_Ni1–C10_Å": 2.98, "bonded": "Ni to 2 Al and 2 Ni; C to 1 Al; C to 1 Ni"}, "after": {"eV_against_the_top_on_the_structures_mesh": -0.3, "parting_Ni1–C10_Å": 3.96, "bonded": "Ni to 2 Al and 2 Ni; C to 1 Ni (×2); C to 1 Al and 1 Ni (×2); C to 1 Al"}}, "at_the_top": {"bonds_to_the_slab_Å": {"Ni1–Ni(s)": [2.3, 2.31], "Ni1–Al(s)": [2.42, 2.48], "C2–Al(s)": [2.42], "C6–Ni(s)": [2.22]}, "own_bonds_Å": {"C2–C4": 1.44, "C4–C6": 1.46, "C6–C8": 1.43, "C2–C10": 1.41, "C8–C10": 1.42}, "bader_charge_e": -1.16, "bader_charges_e": {"Ni1": -0.63, "C2": -0.23, "C4": -0.19, "C6": -0.16, "C8": -0.1, "C10": -0.08}, "work_function_eV": {"clean": 4.89, "with_it": 4.17}, "d_band_centre_of_the_bonded_atoms_when_clean_eV": -1.53, "largest_move_of_a_slab_atom_Å": 0.22, "wavenumbers_cm-1": "80i 78 101 108 128 147 176 193 214 555 567 645 719 759 773 803 829 845 962 978 1037 1041 1073 1221 1296 1320 1376 1391 3010 3043 3061 3122 3129", "structure_Å": "Ni1 0.00 0.00 1.43; C2 -0.01 3.77 2.45; H3 1.06 3.89 2.66; C4 -0.90 4.82 2.07; H5 -0.69 5.89 2.22; C6 -2.24 4.26 2.03; H7 -3.13 4.85 2.27; C8 -2.13 2.87 2.38; H9 -2.96 2.20 2.56; C10 -0.77 2.60 2.67; H11 -0.37 1.65 3.04; Al(s) -1.63 1.06 -0.02; Al(s) 1.66 -1.20 0.03; Ni(s) -0.93 -1.41 -0.15; Ni(s) 1.01 1.27 -0.20; Al(s) 0.13 3.48 0.05; Ni(s) -2.47 3.48 -0.03"}}, "run_times": ["a search for a fragment's poses with the learned potential PET-MAD (75 atoms): 153 s on 16 vCPUs (AMD EPYC).", "a search for a step's saddles with the learned potential PET-MAD (75 atoms): 1,129 s on 16 vCPUs (AMD EPYC).", "rev-vdW-DF2 search for a saddle and its ends in our DFT code, with the learned potential PET-MAD choosing the steps, 2 runs (75 atoms): 347 to 572 s each on 16 vCPUs (AMD EPYC).", "rev-vdW-DF2 relaxation of a slab in our DFT code (64 atoms): 23 s on 16 vCPUs (AMD EPYC).", "rev-vdW-DF2 single point on a slab in our DFT code, with a search for lower electronic states, 3 runs (64 to 75 atoms): 11 to 148 s each on 16 vCPUs (AMD EPYC).", "r²SCAN+rVV10 single point on a slab in our DFT code, with a search for lower electronic states, 2 runs (64 to 75 atoms): 71 to 80 s each on 16 vCPUs (AMD EPYC).", "optB88-vdW single point on a slab in our DFT code, with a search for lower electronic states, 2 runs (64 to 75 atoms): 18 to 29 s each on 16 vCPUs (AMD EPYC).", "RPBE single point on a slab in our DFT code, with a search for lower electronic states, 2 runs (64 to 75 atoms): 17 to 21 s each on 16 vCPUs (AMD EPYC).", "searches for saddles and their ends with a learned potential, and not DFT (75 atoms): 22 s on one shared H100.", "rev-vdW-DF2 force constants of an adsorbate by finite differences in our DFT code, 2 runs (75 atoms): 207 to 423 s each on 16 vCPUs (AMD EPYC)."]}